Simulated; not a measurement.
{"material": "amorphous SiO₂/largely crystalline HfO₂ with an oxide layer of 50% Pm and 50% Sm, at 10.9×10¹⁴ cations/cm²", "family": "thinner and thicker dipole layers between amorphous silica and largely crystalline hafnia", "design": {"dopant": "Pm", "codopant": "Sm", "share": 50, "cations": 12}, "added_cations_1e14_per_cm2": {"Pm": 5.44, "Sm": 5.44}, "method": "Learned potentials made this structure. NEP89 quenched the two films, and PET-MAD relaxed them, and then, with every mass set to 25 u, melted the middle of the stack at 5000 K, held it at 3200 K for 4.5 ps, cooled it to 1400 K in 9 ps and then to 100 K, and relaxed it. r²SCAN in our DFT code at 500 eV (PAW, Γ point, dipole correction) then relaxed it for up to 12 steps, towards 0.12 eV/Å. Atoms tagged 0 stayed where the potentials put them, and those tagged 2 moved as one body. The undoped stacks' and crystalline oxides' values were calculated beforehand in our DFT code, with the same PAW files. A threshold shift is the vacuum step of a blank, which is the same stack with a layer of HfO₂, less this stack's. The learned potential is poor for open 4f shells, so it melted La in place of Pm, and only the DFT relaxation tells the two apart. There Pm is trivalent, with its 4f electrons held in the core, so their levels are left out of the gap. The learned potential is poor for open 4f shells, so it melted Y in place of Sm, and only the DFT relaxation tells the two apart. There Sm is trivalent, with its 4f electrons held in the core, so their levels are left out of the gap. The blank's layer has as many cations as this one. What HSE06 adds to the blank is taken from a blank with eight. No cell was tested for whether bonds still join the silica to the hafnia.", "check_against_measurements": "At this dose the method failed its check. With La, Al and Y, mean shifts from the blank were 0.37 V off, where predicting no shift gives 0.29, though the three came out in the measured order. From the stack with no layer, which wasn't the check's zero, they were 0.20 V off. The measured values were interpolated or scaled from other doses, and the other elements and quantities are unchecked at this one. No measured shift was compared for Pm. No measured shift was compared for Sm.", "limits": "There is no silicon channel, gate metal or fixed charge, and the layer was put at the interface by hand. The potentials have no explicit long-range electrostatics. PET-MAD's energies favour large dipoles more than r²SCAN's do, so it probably exaggerates differences between layers. The slab's free faces can set its gap. The melt's height is fixed by an assumed volume for each oxide, which the added thickness mostly repeats.", "note": "This is one small glass. Its step scatters from glass to glass by 0.6 to 1.2 V, depending on the layer, so only the mean of many is a prediction. A state's shares are as our DFT code divides it among the atoms, and another division would give other shares.", "caution": "Some of these results are doubtful; see the notes after them.", "zero_of_the_shifts": "The blank only adds HfO₂ to HfO₂, which should shift nothing, yet its vacuum step lies 0.41 ± 0.05 V from that of the stack with no layer, for an unknown cause. So the zero of these shifts is unsure by about that much, and those from the blank were mostly more negative than the measured ones.", "threshold_shift_of_all_cells_V": {"mean": -0.766, "standard_error": 0.071, "cells": 128, "mean_from_the_stack_with_no_layer": -0.356}, "r2SCAN": {"vacuum_step_hafnia_less_silica_eV": 1.198, "slab_gap_eV": 1.905, "highest_filled_state_shares": {"Si": 0.0, "O": 0.94, "Hf": 0.04, "Pm": 0.0, "Sm": 0.01}, "lowest_empty_state_shares": {"Si": 0.45, "O": 0.54, "Hf": 0.0, "Pm": 0.0, "Sm": 0.0}, "threshold_shift_V": -3.127, "largest_force_left_eV_per_angstrom": 1.868, "dopants": {"Pm": {"effective_coordination_number": 5.33, "oxygen_bond_angstrom": 2.343, "share_of_its_oxygens_on_Si": 0.44, "share_of_its_oxygens_on_Hf": 0.4}, "Sm": {"effective_coordination_number": 5.73, "oxygen_bond_angstrom": 2.351, "share_of_its_oxygens_on_Si": 0.14, "share_of_its_oxygens_on_Hf": 0.75}}, "Si_O_Si_bridges": 40, "oxygens_on_one_Si": 15, "O_O_bonds": 0}, "structure_from_the_learned_potentials": {"cell_angstrom": [10.5, 10.5, 31.0], "elements": "Si Si O O Si O O Si O Si Si Si O O O O Si Si O O O O Si O O O O O Si O Si O O O O O Si O Si O Si O O O O O O O O O Si O Si Si Si Si O Si O O O O O Si Si O O O O O O Si O Hf O Hf O O O O O O O O O Hf O Hf Hf O O O O O O Hf Hf O Hf Hf O O O O O O Hf Hf O Hf Hf Hf O O Hf O Hf O O Hf O Hf O O Hf Hf O Hf O O O O O O Hf O O O O Hf O Hf O O Pm O O Sm O O Pm O Sm O Sm Sm O Pm O O O O O O O Sm Sm O Pm O Pm O Pm O", "tags": "011000010001101000101101010110100101011010111000000101110001111011010101222121111121211212211212111121122221112122212222222212112221112211221111111111111111111111111111111111", "positions_angstrom": [[4.136, 7.156, 6.442], [9.35, 8.041, 14.074], [7.891, 3.719, 11.592], [8.192, 3.64, 8.761], [0.783, 10.255, 6.094], [3.46, 0.611, 9.126], [5.888, 6.121, 8.661], [4.48, 6.403, 11.81], [10.328, 5.417, 8.039], [1.398, 2.364, 6.588], [1.23, 7.497, 6.014], [9.581, 5.338, 15.237], [10.22, 8.724, 12.813], [1.045, 3.868, 6.164], [1.839, 5.266, 9.88], [9.166, 0.664, 8.959], [3.33, 0.616, 7.519], [4.938, 7.411, 9.058], [8.743, 5.944, 16.478], [4.761, 0.127, 6.98], [6.586, 2.922, 13.877], [0.371, 4.441, 15.626], [5.347, 4.935, 7.639], [2.7, 2.864, 10.114], [4.253, 4.158, 8.548], [10.23, 6.728, 14.554], [7.31, 9.97, 7.195], [0.93, 6.514, 12.042], [0.707, 8.093, 11.653], [4.71, 5.647, 6.323], [8.831, 3.8, 10.292], [0.608, 2.029, 7.969], [0.932, 1.259, 5.459], [1.107, 0.78, 10.228], [3.703, 7.352, 8.001], [4.106, 4.93, 11.158], [5.804, 9.42, 7.264], [6.117, 9.218, 12.636], [3.292, 4.327, 9.888], [8.168, 1.87, 6.814], [10.472, 1.505, 9.357], [9.794, 10.191, 6.691], [8.088, 7.458, 13.265], [5.987, 6.462, 12.379], [3.533, 7.011, 12.932], [0.265, 6.257, 5.57], [1.03, 7.616, 7.643], [5.348, 8.243, 6.196], [2.071, 10.156, 7.113], [5.714, 8.797, 8.767], [7.937, 3.423, 7.187], [9.942, 2.614, 10.394], [8.584, 0.428, 7.438], [2.691, 1.256, 10.387], [7.995, 3.337, 13.248], [0.797, 5.103, 11.241], [6.418, 3.913, 7.01], [10.377, 4.962, 6.477], [2.784, 7.264, 5.586], [4.391, 7.425, 10.538], [1.964, 9.009, 11.594], [9.813, 5.116, 10.508], [8.901, 1.98, 13.367], [0.256, 6.779, 8.808], [6.51, 7.76, 13.256], [8.705, 4.573, 14.069], [2.973, 2.084, 6.889], [0.002, 7.712, 10.055], [0.846, 8.879, 5.243], [1.16, 3.994, 12.307], [8.918, 4.305, 6.232], [6.09, 3.646, 20.894], [3.527, 0.214, 25.693], [10.147, 7.212, 24.229], [6.013, 1.962, 23.929], [2.96, 1.785, 18.491], [6.011, 5.461, 23.936], [3.986, 5.597, 19.904], [4.188, 1.982, 20.133], [9.784, 7.077, 21.954], [7.178, 7.108, 18.429], [6.508, 4.936, 19.963], [0.762, 8.96, 23.937], [7.329, 3.692, 21.984], [0.76, 5.463, 23.942], [3.048, 5.528, 21.652], [4.482, 7.29, 18.075], [2.234, 1.963, 25.321], [7.808, 1.6, 18.127], [8.776, 3.711, 25.698], [8.736, 1.967, 23.734], [9.641, 8.801, 19.723], [7.17, 7.091, 21.266], [3.489, 1.969, 23.737], [9.453, 1.969, 19.956], [10.147, 3.712, 24.226], [3.017, 1.865, 21.752], [8.723, 3.326, 17.61], [0.462, 3.661, 20.34], [8.392, 1.853, 21.657], [6.012, 8.961, 23.934], [6.651, 2.328, 20.002], [1.429, 5.442, 20.195], [3.488, 8.96, 23.74], [3.525, 3.712, 25.696], [8.734, 5.461, 23.741], [2.233, 5.461, 25.326], [3.278, 8.928, 21.644], [1.071, 7.194, 18.233], [8.396, 5.525, 21.578], [2.233, 8.96, 25.324], [5.526, 6.955, 19.84], [8.776, 0.214, 25.688], [8.774, 7.212, 25.699], [7.482, 8.96, 25.322], [2.035, 0.102, 21.877], [10.15, 0.212, 24.221], [6.334, 3.711, 25.747], [3.484, 5.461, 23.739], [7.484, 1.963, 25.318], [3.524, 7.211, 25.694], [4.9, 0.212, 24.223], [6.337, 0.214, 25.747], [1.084, 3.71, 25.753], [0.631, 7.337, 20.199], [7.482, 5.46, 25.324], [6.691, 1.557, 16.529], [5.506, 0.322, 20.092], [1.087, 0.213, 25.747], [1.084, 7.214, 25.757], [6.334, 7.212, 25.75], [1.139, 3.481, 18.328], [4.553, 0.252, 22.047], [9.745, 0.268, 22.062], [4.896, 3.712, 24.222], [8.736, 8.958, 23.739], [2.08, 3.714, 21.877], [4.531, 7.106, 22.059], [0.762, 1.964, 23.934], [4.897, 7.21, 24.223], [9.241, 0.509, 17.371], [7.811, 5.106, 18.053], [9.291, 5.19, 19.811], [1.655, 1.974, 20.202], [2.186, 5.64, 14.3], [1.963, 8.928, 19.953], [4.21, 0.206, 18.369], [0.198, 2.235, 16.744], [4.863, 8.886, 20.272], [3.56, 3.092, 17.197], [2.504, 5.336, 17.942], [4.856, 0.66, 14.51], [5.134, 6.438, 16.134], [2.887, 7.072, 15.984], [8.285, 8.938, 21.574], [5.148, 2.974, 15.667], [7.133, 0.294, 21.514], [0.703, 1.681, 12.953], [8.895, 9.01, 15.273], [4.148, 4.814, 15.016], [1.993, 7.284, 21.816], [1.474, 0.567, 17.907], [6.188, 4.649, 17.008], [4.79, 3.757, 21.909], [5.924, 7.874, 14.76], [8.526, 8.848, 17.744], [0.483, 0.165, 20.167], [3.118, 0.997, 11.883], [2.751, 8.878, 17.636], [7.112, 10.239, 18.865], [7.044, 0.443, 14.442], [9.843, 3.703, 22.065], [3.852, 9.635, 13.133], [1.173, 1.516, 14.944]]}, "structure_after_r2SCAN": {"cell_angstrom": [10.5, 10.5, 31.0], "elements": "Si Si O O Si O O Si O Si Si Si O O O O Si Si O O O O Si O O O O O Si O Si O O O O O Si O Si O Si O O O O O O O O O Si O Si Si Si Si O Si O O O O O Si Si O O O O O O Si O Hf O Hf O O O O O O O O O Hf O Hf Hf O O O O O O Hf Hf O Hf Hf O O O O O O Hf Hf O Hf Hf Hf O O Hf O Hf O O Hf O Hf O O Hf Hf O Hf O O O O O O Hf O O O O Hf O Hf O O Pm O O Sm O O Pm O Sm O Sm Sm O Pm O O O O O O O Sm Sm O Pm O Pm O Pm O", "tags": "011000010001101000101101010110100101011010111000000101110001111011010101222121111121211212211212111121122221112122212222222212112221112211221111111111111111111111111111111111", "positions_angstrom": [[4.136, 7.156, 6.442], [9.176, 8.062, 13.722], [7.84, 3.588, 11.498], [8.192, 3.64, 8.761], [0.783, 10.255, 6.094], [3.46, 0.611, 9.126], [5.888, 6.121, 8.661], [4.447, 6.206, 11.782], [10.328, 5.417, 8.039], [1.398, 2.364, 6.588], [1.23, 7.497, 6.014], [9.374, 5.238, 15.061], [10.218, 8.745, 12.624], [1.045, 3.868, 6.164], [1.841, 5.247, 9.867], [9.166, 0.664, 8.959], [3.33, 0.616, 7.519], [4.938, 7.411, 9.058], [8.481, 5.58, 16.361], [4.761, 0.127, 6.98], [6.479, 2.624, 13.572], [0.242, 4.399, 15.228], [5.347, 4.935, 7.639], [2.567, 2.795, 10.045], [4.253, 4.158, 8.548], [9.897, 6.759, 14.465], [7.31, 9.97, 7.195], [0.83, 6.508, 11.994], [0.721, 8.084, 11.547], [4.71, 5.647, 6.323], [8.838, 3.764, 10.272], [0.608, 2.029, 7.969], [0.932, 1.259, 5.459], [1.056, 0.65, 10.18], [3.703, 7.352, 8.001], [4.144, 4.737, 11.096], [5.804, 9.42, 7.264], [5.819, 8.869, 12.808], [3.257, 4.229, 9.861], [8.168, 1.87, 6.814], [10.481, 1.481, 9.346], [9.794, 10.191, 6.691], [8.035, 7.422, 12.731], [5.887, 6.165, 12.494], [3.39, 6.721, 12.807], [0.265, 6.257, 5.57], [1.03, 7.616, 7.643], [5.348, 8.243, 6.196], [2.071, 10.156, 7.113], [5.714, 8.797, 8.767], [7.937, 3.423, 7.187], [9.997, 2.611, 10.369], [8.584, 0.428, 7.438], [2.637, 1.175, 10.392], [7.912, 3.17, 13.14], [0.798, 5.099, 11.208], [6.418, 3.913, 7.01], [10.377, 4.962, 6.477], [2.784, 7.264, 5.586], [4.489, 7.294, 10.552], [2.05, 8.865, 11.461], [9.804, 5.082, 10.493], [8.98, 1.933, 13.325], [0.256, 6.779, 8.808], [6.508, 7.507, 13.253], [8.466, 4.529, 13.88], [2.973, 2.084, 6.889], [-0.049, 7.74, 10.005], [0.846, 8.879, 5.243], [1.173, 4.035, 12.302], [8.918, 4.305, 6.232], [5.519, 2.72, 20.328], [2.93, -0.799, 25.146], [9.55, 6.198, 23.682], [5.416, 0.949, 23.382], [2.414, 0.888, 17.956], [5.414, 4.448, 23.389], [3.441, 4.457, 19.392], [3.516, 0.935, 19.662], [9.199, 6.08, 21.461], [6.365, 6.257, 17.921], [5.97, 3.933, 19.306], [0.165, 7.947, 23.39], [6.744, 2.731, 21.418], [0.162, 4.449, 23.396], [2.438, 4.476, 21.101], [3.658, 6.248, 17.649], [1.637, 0.949, 24.774], [7.299, 0.791, 17.818], [8.178, 2.697, 25.151], [8.139, 0.954, 23.187], [8.995, 7.653, 19.11], [6.514, 5.99, 20.765], [2.892, 0.956, 23.19], [8.753, 1.186, 19.448], [9.55, 2.699, 23.679], [2.318, 0.781, 21.245], [8.204, 2.56, 17.175], [-0.1, 2.678, 19.796], [7.764, 0.874, 21.177], [5.415, 7.948, 23.387], [5.96, 1.376, 19.434], [0.896, 4.403, 19.574], [2.89, 7.947, 23.194], [2.928, 2.698, 25.149], [8.136, 4.448, 23.194], [1.636, 4.447, 24.779], [2.58, 7.936, 21.103], [0.689, 6.259, 17.643], [7.891, 4.528, 21.093], [1.636, 7.947, 24.777], [4.828, 5.928, 19.399], [8.178, -0.799, 25.141], [8.177, 6.198, 25.152], [6.885, 7.947, 24.775], [1.35, -0.925, 21.373], [9.553, -0.801, 23.674], [5.737, 2.697, 25.2], [2.887, 4.448, 23.192], [6.887, 0.949, 24.771], [2.927, 6.198, 25.147], [4.303, -0.801, 23.676], [5.74, -0.8, 25.2], [0.487, 2.697, 25.206], [0.049, 6.295, 19.53], [6.885, 4.447, 24.777], [6.388, 0.903, 16.079], [4.853, -0.65, 19.556], [0.49, -0.8, 25.2], [0.487, 6.2, 25.21], [5.737, 6.199, 25.203], [0.645, 2.47, 17.692], [3.899, -0.78, 21.515], [9.11, -0.684, 21.464], [4.299, 2.698, 23.675], [8.139, 7.945, 23.192], [1.459, 2.684, 21.332], [3.919, 6.082, 21.464], [0.165, 0.95, 23.387], [4.3, 6.196, 23.676], [8.809, -0.409, 17.35], [7.364, 4.325, 17.606], [8.802, 4.417, 19.283], [1.018, 0.98, 19.621], [1.818, 5.81, 14.154], [1.288, 7.978, 19.442], [3.691, -0.692, 17.778], [-0.368, 1.187, 16.165], [4.164, 7.908, 19.692], [3.281, 2.31, 16.974], [2.021, 4.354, 17.388], [4.597, 0.452, 14.115], [4.854, 5.995, 15.846], [2.799, 7.543, 15.184], [7.618, 7.92, 20.992], [4.604, 2.448, 15.214], [6.473, -0.631, 20.975], [0.764, 1.704, 12.767], [8.622, 9.14, 14.743], [3.276, 4.476, 15.151], [1.379, 6.242, 21.214], [1.019, -0.4, 17.272], [5.92, 4.041, 16.256], [4.23, 2.808, 21.35], [6.449, 7.374, 14.885], [7.812, 7.958, 17.101], [-0.293, -0.812, 19.364], [2.946, 0.956, 11.903], [2.256, 8.048, 17.318], [6.459, 9.384, 18.316], [6.8, 0.256, 13.975], [9.273, 2.765, 21.514], [3.517, 9.346, 13.242], [1.285, 0.979, 14.611]]}, "notes_on_the_results": {"known_limit": "Where our DFT code holds a lanthanide's 4f shell in the core, it uses pslibrary's PAW files with an added f projector. That projector was set by agreement with VASP, so a repeat in VASP isn't wholly independent. "}, "run_times": ["melt and quench of 2 cells with the learned potential PET-MAD, 64 runs (174 atoms): 3,325 to 5,804 s each on 4 vCPUs (AMD EPYC, Intel Xeon).", "r²SCAN relaxation in our DFT code, 128 runs (174 atoms): 193 to 1,130 s each on 16 vCPUs (AMD EPYC, Intel Xeon).", "HSE06 single point in our DFT code, 4 runs (174 atoms): 570 to 1,102 s each on 16 vCPUs (AMD EPYC, Intel Xeon)."]}